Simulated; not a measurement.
{"formula": "TiPtSi", "space_group": "Pnma", "property": "Seebeck coefficient against doping and temperature", "of": {"carriers": "electrons"}, "method": {"name": "Boltzmann equation at a constant relaxation time, on r²SCAN's bands with spin–orbit coupling", "program": "The DFT code and BoltzTraP2 26.3.1", "known_error": "In our tests on six undoped semimetals at 300 K, it had the wrong sign in four, and missed the measured coefficients by 9 to 177 μV/K. In later tests with the DFT code on ScAs and WSi₂, whose bands overlap by over 1 eV, it had the right signs, and missed their small coefficients by up to 7 μV/K. Our only test on a doped crystal whose bands overlap by over 0.1 eV in r²SCAN was Cu₃SbSe₄, which is really a semiconductor, and there it missed measured coefficients by up to 340 μV/K."}, "notes": ["BoltzTraP2 interpolated the bands from 550 k-points that symmetry leaves distinct, and misses further points near the edges by about 2 meV.", "Each mass is that of one parabolic band with as many electrons and the same conductivity or Seebeck coefficient. Those are of the electrons alone, and count the undoped crystal's own among them.", "The values without an axis are for grains of all orientations side by side.", "While one sign of carrier conducts, the coefficient depends on how the relaxation time changes with energy, and not on its length. The second set of values has scattering in proportion to the density of states, which in doped crystals missed measurements by more, nearly always falling short, and sometimes had the wrong sign. Among undoped semimetals it had the measured sign in CoSi, NbP, NbAs, TaAs and ScAs, but on r²SCAN's bands not in Fe₂VAl.", "Doping only moves the Fermi level in the static crystal's bands, which is crude at 10²¹ per cm³. Phonon drag and polarons are left out, and whether the crystal can be so doped or so heated isn't calculated."], "caution": "Some of these results are doubtful; see the notes after them.", "structure": {"cell": {"a": 6.352, "b": 3.792, "c": 7.346}, "sites": [["Ti", "4c", 0.0267, 0.25, 0.1739], ["Pt", "4c", 0.1478, 0.25, 0.5657], ["Si", "4c", 0.258, 0.25, 0.8763]], "relaxed_in": "r²SCAN", "starting_structure": "a calculated one from the Materials Project"}, "values": {"net_doping_per_cm3": [1e+18, 1e+19, 1e+20, 1e+21], "seebeck_coefficient_microvolt_per_K": {"300 K": [32, 30, 16, -36], "600 K": [13, 13, 5, -49], "900 K": [3, 3, -1, -38]}, "seebeck_coefficient_with_scattering_by_density_of_states_microvolt_per_K": {"300 K": [-31, -32, -33, -1], "600 K": [-34, -34, -32, -5], "900 K": [-25, -25, -24, -7]}, "seebeck_coefficient_by_axis_microvolt_per_K": {"a": {"300 K": [63, 62, 50, -44], "600 K": [49, 48, 39, -49], "900 K": [28, 28, 23, -29]}, "b": {"300 K": [11, 10, -2, -35], "600 K": [-2, -3, -11, -50], "900 K": [1, 1, -4, -36]}, "c": {"300 K": [35, 33, 18, -32], "600 K": [8, 8, 1, -48], "900 K": [-14, -14, -17, -46]}}, "conductivity_over_relaxation_time_1e18_per_ohm_m_s": {"300 K": [20, 20, 19, 33], "600 K": [27, 27, 27, 33], "900 K": [34, 34, 34, 36]}, "conductivity_over_relaxation_time_by_axis_1e18_per_ohm_m_s": {"a": {"300 K": [15, 14, 13, 19], "600 K": [19, 19, 19, 21], "900 K": [25, 25, 25, 25]}, "b": {"300 K": [25, 25, 25, 47], "600 K": [34, 34, 35, 45], "900 K": [44, 44, 44, 48]}, "c": {"300 K": [20, 20, 19, 33], "600 K": [26, 26, 26, 32], "900 K": [32, 32, 32, 35]}}, "undoped_seebeck_coefficient_microvolt_per_K": {"300 K": 32, "600 K": 14, "900 K": 3}, "undoped_seebeck_coefficient_with_scattering_by_density_of_states_microvolt_per_K": {"300 K": -31, "600 K": -34, "900 K": -25}, "undoped_seebeck_coefficient_by_axis_microvolt_per_K": {"a": {"300 K": 64, "600 K": 49, "900 K": 28}, "b": {"300 K": 11, "600 K": -2, "900 K": 1}, "c": {"300 K": 35, "600 K": 9, "900 K": -14}}, "undoped_conductivity_over_relaxation_time_1e18_per_ohm_m_s": {"300 K": 20, "600 K": 27, "900 K": 34}, "undoped_conductivity_over_relaxation_time_by_axis_1e18_per_ohm_m_s": {"a": {"300 K": 15, "600 K": 19, "900 K": 25}, "b": {"300 K": 25, "600 K": 34, "900 K": 44}, "c": {"300 K": 20, "600 K": 26, "900 K": 32}}, "undoped_carriers_of_each_sign_per_cm3": {"300 K": 2e+20, "600 K": 4e+20, "900 K": 7.3e+20}, "fermi_level_above_the_conduction_band_bottom_eV": {"300 K": [0.12, 0.12, 0.13, 0.26], "600 K": [0.14, 0.14, 0.15, 0.24], "900 K": [0.15, 0.15, 0.16, 0.22]}, "conductivity_mass_in_electron_masses": {"300 K": [0.52, 0.52, 0.55, 0.85], "600 K": [0.73, 0.73, 0.75, 1.0], "900 K": [1.1, 1.1, 1.1, 1.3]}, "seebeck_mass_in_electron_masses": {"300 K": [1.1, 1.1, 1.1, 1.3], "600 K": [1.3, 1.3, 1.3, 1.4], "900 K": [1.5, 1.5, 1.5, 1.6]}, "highest_power_factor_over_relaxation_time_1e10_W_per_m_K2_s": {"300 K": 4.7, "600 K": 7.9, "900 K": 5.2}, "doping_at_that_power_factor_per_cm3": {"300 K": 8e+20, "600 K": 1e+21, "900 K": 1e+21}, "seebeck_coefficient_at_that_power_factor_microvolt_per_K": {"300 K": -40, "600 K": -49, "900 K": -38}, "overlap_of_these_bands_eV": 0.16}, "ground_state": {"method": "r²SCAN", "program": "dft", "energy_above_hull_meV_per_atom": 0, "magnetic_order": "none"}, "notes_on_the_results": {"notes": ["The undoped crystal's own electrons and holes change the coefficient by 10 μV/K or more up to 10²⁰ per cm³ at 300 K, up to 10²¹ at 600 K and up to 10²¹ at 900 K, and the second set's often at heavier doping and lower temperature too. Those values, of which some even have their sign reversed, hang on the overlap, and on giving electrons and holes the same relaxation time. HSE06 gives these bands no gap.", "The bands have an overlap of 0.16 eV, against an overlap of 0.21 eV without spin–orbit coupling. A narrow gap or an overlap can change much with the method, and these results with it.", "Within 0.3 eV of their bottom, the conduction bands have minima at a point near k = (0.33, 0, 0.38) (4 valleys). Here k is in the reciprocal axes of the conventional cell. Valleys with a barrier of under 15 meV between them count as one.", "If the real crystal has a gap, even HSE06 may leave it too narrow or closed, since the structure was relaxed without one, which can move the bonds that set it.", "The undoped values hang on the overlap, and the coefficient above all on the assumption that electrons and holes have the same relaxation time. At 300, 600 and 900 K the two sets disagree even in its sign, so the bands alone don't settle it.", "The highest power factor is sought among the dopings of 10¹⁷ to 10²¹ per cm³ that give the coefficient the carriers' own sign, and leave the Fermi level within 0.5 eV of the overlap. At 600 and 900 K it is still rising at one of those limits. At 300, 600 and 900 K its coefficient is under 100 μV/K in size, so the carriers' own conduction of heat would leave a poor thermoelectric.", "The remaining notes are on the crystal's structure and ground state.", "The ground state's bands, in r²SCAN, touch or overlap only slightly, and that functional can close a real gap."]}, "run_times": {"this_property": ["r²SCAN+SOC single point with band energies, 4 runs (12 atoms, 320 k-points): from 28 s (bands at 52 k-points) to 66 s (bands at 253 k-points) on 16 vCPUs (AMD EPYC), summing to 3.1 min.", "BoltzTraP2, band interpolation and Boltzmann transport (12 atoms, 13 bands, 550 irreducible k-points): 19 s on 4 vCPUs (Intel Xeon).", "BoltzTraP2, band interpolation and search for valleys (12 atoms, 13 bands, 550 irreducible k-points): 17 s on 4 vCPUs (Intel Xeon).", "Together these used 52 vCPU-minutes."]}}